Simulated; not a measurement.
{"formula": "BaBi6O4(PO4)4", "space_group": "P-1", "property": "Seebeck coefficient against doping and temperature", "of": {"carriers": "holes"}, "method": {"name": "Boltzmann equation at a constant relaxation time, on r²SCAN's bands with spin–orbit coupling", "program": "The DFT code and BoltzTraP2 26.3.1", "known_error": "In our only tests with gaps over 1 eV in r²SCAN, on three oxides and TiCoSb, whose gaps reach 2.2 eV, it fell short of all 14 measured coefficients, typically by a third. Our checks add no k-points between the lines that a note describes, so a value can occasionally be off by several times what they show, above all where many bands cross near an edge, as in a supercell."}, "notes": ["Each mass is that of one parabolic band with as many holes and the same conductivity or Seebeck coefficient.", "The values without an axis are for grains of all orientations side by side. In so low a symmetry the axes are the conductivity's principal ones, which are found anew at each doping and temperature.", "While one sign of carrier conducts, the coefficient depends on how the relaxation time changes with energy, and not on its length. The second set of values has scattering in proportion to the density of states, which in doped crystals missed measurements by more, nearly always falling short, and sometimes had the wrong sign.", "Doping only moves the Fermi level in the static crystal's bands, which is crude at 10²¹ per cm³. Phonon drag and polarons are left out, and whether the crystal can be so doped or so heated isn't calculated.", "The remaining notes are on the crystal's structure and ground state.", "With spin–orbit coupling a gap in r²SCAN is usually too narrow, so it needn't be nearer the real one than the gap without."], "caution": "Some of these results are doubtful; see the notes after them.", "structure": {"cell": {"a": 7.075, "b": 7.676, "c": 9.205, "alpha": 107.59, "beta": 92.55, "gamma": 111.82}, "sites": [["Ba", "1a", 0, 0, 0], ["Bi", "2i", 0.2011, 0.6923, 0.6705], ["Bi", "2i", 0.3268, 0.1181, 0.5082], ["Bi", "2i", 0.4378, 0.7902, 0.0833], ["P", "2i", 0.0441, 0.2714, 0.7541], ["P", "2i", 0.3533, 0.408, 0.2632], ["O", "2i", 0.041, 0.7796, 0.4182], ["O", "2i", 0.1332, 0.8209, 0.1644], ["O", "2i", 0.1386, 0.2836, 0.2879], ["O", "2i", 0.1507, 0.5006, 0.8328], ["O", "2i", 0.1985, 0.1718, 0.7582], ["O", "2i", 0.3304, 0.902, 0.8994], ["O", "2i", 0.3634, 0.3384, 0.0897], ["O", "2i", 0.3925, 0.6314, 0.3204], ["O", "2i", 0.4411, 0.9676, 0.6326], ["O", "2i", 0.4828, 0.6243, 0.6434]], "relaxed_in": "r²SCAN", "starting_structure": "a measured one from the Crystallography Open Database"}, "values": {"net_doping_per_cm3": [1e+18, 1e+19, 1e+20, 1e+21], "seebeck_coefficient_microvolt_per_K": {"300 K": [704, 506, 309, 126], "600 K": [778, 579, 381, 187], "900 K": [818, 619, 421, 225]}, "seebeck_coefficient_with_scattering_by_density_of_states_microvolt_per_K": {"300 K": [654, 456, 261, 90], "600 K": [740, 542, 345, 154], "900 K": [788, 590, 392, 198]}, "seebeck_coefficient_by_axis_microvolt_per_K": {"best conducting": {"300 K": [701, 503, 305, 114], "600 K": [764, 566, 368, 171], "900 K": [806, 608, 410, 214]}, "second": {"300 K": [702, 504, 308, 140], "600 K": [795, 597, 400, 209], "900 K": [833, 634, 436, 239]}, "third": {"300 K": [718, 520, 325, 147], "600 K": [793, 594, 396, 200], "900 K": [826, 627, 429, 231]}}, "conductivity_over_relaxation_time_1e18_per_ohm_m_s": {"300 K": [0.0058, 0.057, 0.56, 4.6], "600 K": [0.0039, 0.039, 0.38, 3.4], "900 K": [0.0029, 0.029, 0.29, 2.7]}, "conductivity_over_relaxation_time_by_axis_1e18_per_ohm_m_s": {"best conducting": {"300 K": [0.01, 0.1, 1.0, 8.3], "600 K": [0.0065, 0.064, 0.63, 5.5], "900 K": [0.0046, 0.046, 0.45, 4.1]}, "second": {"300 K": [0.0043, 0.043, 0.41, 3.4], "600 K": [0.0031, 0.031, 0.31, 2.9], "900 K": [0.0025, 0.025, 0.25, 2.4]}, "third": {"300 K": [0.0027, 0.027, 0.26, 2.3], "600 K": [0.0021, 0.021, 0.2, 1.9], "900 K": [0.0017, 0.017, 0.16, 1.5]}}, "fermi_level_below_the_valence_band_top_eV": {"300 K": [-0.15, -0.1, -0.03, 0.04], "600 K": [-0.37, -0.25, -0.13, 0.0], "900 K": [-0.6, -0.42, -0.24, -0.05]}, "conductivity_mass_in_electron_masses": {"300 K": [4.9, 4.9, 5.0, 6.1], "600 K": [7.3, 7.3, 7.4, 8.2], "900 K": [9.6, 9.6, 9.7, 10]}, "seebeck_mass_in_electron_masses": {"300 K": [5.1, 5.1, 5.1, 4.8], "600 K": [4.5, 4.5, 4.5, 4.3], "900 K": [4.1, 4.1, 4.1, 4.0]}, "highest_power_factor_over_relaxation_time_1e10_W_per_m_K2_s": {"300 K": 8.1, "600 K": 12, "900 K": 14}, "doping_at_that_power_factor_per_cm3": {"300 K": 5e+20, "600 K": 1e+21, "900 K": 1e+21}, "seebeck_coefficient_at_that_power_factor_microvolt_per_K": {"300 K": 175, "600 K": 187, "900 K": 225}, "gap_of_these_bands_eV": 3.56}, "ground_state": {"method": "r²SCAN", "program": "dft", "energy_above_hull_meV_per_atom": 0, "magnetic_order": "none"}, "notes_on_the_results": {"notes": ["The bands have a gap of 3.56 eV, against a gap of 4.09 eV without spin–orbit coupling.", "Within 0.3 eV of their top, the valence bands have maxima at a point near k = (0.45, 0.18, −0.23) (2 valleys), at the zone-boundary point k = (0.5, 0, 0) (one valley, 0.04 eV lower), at Γ (one valley, 0.18 eV lower), at a point near k = (−0.35, 0.3, 0.02) (2 valleys, 0.25 eV lower) and further off at other points. Here k is in the reciprocal axes of the conventional cell. Valleys with a barrier of under 15 meV between them count as one. Where two bands cross, the interpolation can make the crossing look like a valley.", "The sums count the calculated bands' states within 1.2 eV of the band edges, with BoltzTraP2's limit on the Fermi function's argument (fd._FD_XMAX) set to 60. For the second set, our script finds the mean squared velocity at each energy in bins of 0.005 meV, on up to eight randomly shifted k-meshes.", "BoltzTraP2 interpolated the bands from 1,547 k-points that symmetry leaves distinct, and misses further points near the edges by about 1 meV. The crystal's lattice planes lie up to 8.6 Å apart, so each k-point near a band edge was put on a line of 16 across the zone, at right angles to those planes. As a check, the sums were repeated with lines of half as many, and with a Fourier series that is smoother from one line to the next, each time with other random shifts. That changes the given tables of Seebeck coefficients and conductivities by 2% or less, with a coefficient's size taken as at least 86 μV/K and at most 500.", "The highest power factor is sought among the dopings of 10¹⁷ to 10²¹ per cm³ that give the coefficient the carriers' own sign, and leave the Fermi level within 0.5 eV of the gap. At 600 and 900 K it is still rising at one of those limits.", "The remaining notes are on the crystal's structure and ground state.", "Without spin–orbit coupling, a wide gap in r²SCAN of an oxide of Bi is typically within about 10% of the measured edge of absorption."]}, "run_times": {"this_property": ["r²SCAN+SOC single point with band energies, 3 runs (31 atoms, 24 k-points): from 60 s (bands at 51 k-points) to 2.8 min (bands at 130 k-points) on 16 vCPUs (AMD EPYC), summing to 6.1 min.", "r²SCAN+SOC single point with band energies, 8 runs (31 atoms, 24 k-points): from 2.1 min to 4.0 min (both of those: bands at 161 k-points) on 16 vCPUs (Intel Xeon), summing to 21 min.", "BoltzTraP2, band interpolation and Boltzmann transport, 3 runs (31 atoms, 22 bands): from 20 s (775 irreducible k-points) to 35 s (1,547 irreducible k-points) on 4 vCPUs (Intel Xeon), summing to 78 s.", "BoltzTraP2, band interpolation and search for valleys (31 atoms, 22 bands, 271 irreducible k-points): 2 s on 4 vCPUs (Intel Xeon).", "Together these used 7.3 vCPU-hours."]}}